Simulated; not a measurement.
{"film": "amorphous In–Zn oxide (In:Zn = 5:1)", "defect": "one added H", "method": "Plane-wave PAW DFT in VASP 6.6.1, with the potentials In_d, Ga_d_GW, Zn, O and H, at 450 eV, in a periodic amorphous cell of about 72 metal atoms, made self-consistent at the one k-point (¼, ¼, ¼). Each run begins with a rough one in PBEsol, which in a charged cell gives a BRMIX warning, as it starts from neutral atoms. Every run is a single point at a structure that r²SCAN relaxed in our DFT code, in a cell that a learned potential had quenched. A defect's structure is a minimum from a search about one site. It needn't be the lowest there, nor its charge the stable one. The cell has one defect for about 100 O, and a uniform background cancels any charge. Its O are matched to the perfect film's by the least movement, which also names any vacant site, and a distance from the defect is from the nearest of that site and its H. r²SCAN and LAK are meta-GGAs, and HSE06 is a screened hybrid. A quadrupole coupling, as NMR sees it, is C_Q = eQV_zz/h, where V_zz is the largest principal value in size of the electric field gradient at the nucleus, with the atoms at rest and no spin. η is that tensor's asymmetry, from 0 to 1, and near 1 the sign of C_Q means little. Q is 2.85783 for ²H, −25.58 for ¹⁷O, 772 for ¹¹⁵In, 107 for ⁷¹Ga and 122 for ⁶⁷Zn, in mb (Pyykkö, Mol. Phys. 116, 1328, 2018), the last good to 8%. The cores are frozen, so their polarisation is left out. The atoms described are any H, any hydroxyl's O, the nearest metal to any H on metal and, where electrons are trapped, the nearby metal or pair of metals whose spheres gain most s electrons in r²SCAN. Beside an H, those must also match the metals that hold the electrons in our DFT code. If that leaves no O or no metal, the most changed one is added, which is that within 4 Å whose 1s level the defect moves most, up or down. In, Ga and Zn count as bonded to O within 2.65, 2.35 and 2.5 Å, and to H within 2.45, 2.2 and 2.25, and H to O within 1.3.", "film's_making": "The film is modelled by 7 cubic, periodic and stoichiometric cells of 174 atoms, with no surface and no hydrogen of their own. A learned potential cooled each from a melt, at 30 K/ps from 1,900 to 700 K, at no pressure. Most compositions were cooled more slowly, but those like this one then tend to crystallise. 1 more of this film's cells was dropped for beginning to crystallise. r²SCAN relaxed the cells to zero pressure, though a cube keeps a shear stress of about 1 GPa, and aged them: it put a vacancy (neutral, and +2) or a proton at each O, or a hydride beside each metal atom, relaxed, undid that and relaxed again, and kept any form that was over 0.04 eV lower with no O–O or metal–metal bond. A wider search can still find lower ones. A sputtered or ALD film isn't made so, and its structure may differ.", "known_errors": "Against PySCF's r²SCAN with all electrons in 11 small molecules, the gradients at In, Ga and Zn were on average 10 to 12% too small with the usual potentials, and 2 to 4% with semicore ones, which free the next s and p shells. With either they were about 4% too small at O, and 3% too large at H. In four cells of amorphous InGaZnO₄, semicore potentials raised In's by 10%, Ga's by 9% and Zn's by 4%. No value here is corrected for that. In five defects' cells with the usual potentials, a cutoff of 600 eV or four k-points moved an element's in r²SCAN by under 1% on average. No larger cell was tried, and no second code has repeated a film.", "lab_check": "Against seven measured couplings of Zn, Ga and O in crystalline oxides and hydroxides, r²SCAN's median miss was 20%, which misses our bar of 15%, LAK's 20% and HSE06's 18%. r²SCAN's were 20 to 26% too small at three Ga, 43% at the one Zn, and up to 17% too large at three O. With semicore potentials, which we tried afterwards, its median miss was 18%. We found none at In or H, or in a film.", "series": "Quadrupole couplings: added H atoms in amorphous In–Zn oxide (In:Zn = 5:1)", "cell": {"name": "cell 2, site 84", "atoms_with_no_defect": "In60 Zn12 O102", "side_Å": 13.31, "film's_density_g/cm³": 6.63}, "charge": "−1", "hydrogen_is": "a hydroxyl", "atoms_within_4_Å_of_the_defect_or_described_below,_by_their_numbers_in_this_cell,_xyz_in_Å": "H 174: 0.00 0.00 0.00; O 114: -0.02 0.02 -1.05; O 126: 0.08 0.12 1.34; In 14: 1.74 1.08 -1.72; In 53: -1.34 1.66 1.82; In 3: 0.37 -1.84 -2.13; In 31: -1.54 1.17 -2.08; In 51: 1.81 1.07 1.97; In 28: -0.37 -1.38 2.68; O 154: -2.03 2.26 -0.19; O 156: 2.42 -0.93 -1.63; O 115: 0.51 2.80 1.59; O 84: 0.25 2.62 -1.94; O 87: 2.54 2.10 -0.11; O 122: -2.93 -0.31 -1.53; O 78: -2.22 -1.95 1.90; O 94: -0.36 -0.33 -3.53; In 41: -3.38 -1.07 0.34; O 165: -3.26 0.69 1.60; O 95: 3.50 -0.12 1.35; O 121: 0.58 -3.13 2.09; In 1: 1.49 -3.54 0.17; O 108: -1.54 0.28 3.57; In 36: 1.26 3.78 -0.18", "about_this_form": ["Its H is bonded as at charge +1, and metals nearby trap the two further electrons. Except in Ga-rich films with no In, such forms nearly always lie over their site's form at +1 in HSE06, even with the Fermi level at the conduction edge.", "The film doesn't go back once this defect is undone, so its changes include a lasting rearrangement."], "nuclei": [{"nucleus": "²H of atom 174", "is": "a hydroxyl's H", "neighbours_(and_how_many_O_each_metal_has)": "nearest O at 1.048 and 1.34 Å; its O has In at 2.17 Å (6 O), In at 2.17 Å (5 O), In at 2.18 Å (5 O)", "C_Q_MHz": {"r²SCAN": 0.112, "LAK": 0.106, "HSE06": 0.11}, "η": {"r²SCAN": 0.01, "LAK": 0.01, "HSE06": 0.01}}, {"nucleus": "¹⁷O of atom 114", "is": "a hydroxyl's O", "neighbours_(and_how_many_O_each_metal_has)": "In at 2.17 Å (6 O), In at 2.17 Å (5 O), In at 2.18 Å (5 O); H at 1.048 Å", "from_the_defect_Å": 1.05, "in_the_perfect_film": "In at 2.03 Å (6 O), In at 2.07 Å (6 O), In at 2.07 Å (5 O)", "moved_from_there_Å": 2.91, "in_the_perfect_film_in_r²SCAN": {"C_Q_MHz": 5.38, "η": 0.43}, "C_Q_MHz": {"r²SCAN": -1.96, "LAK": -2.22, "HSE06": -1.98}, "η": {"r²SCAN": 0.49, "LAK": 0.39, "HSE06": 0.43}}, {"nucleus": "¹¹⁵In of atom 1", "is": "a metal with a share of the trapped electrons", "neighbours": "O at 2.14, 2.16, 2.20 and 2.34 Å; nearest metal In at 3.08 Å", "from_the_defect_Å": 3.84, "in_the_perfect_film": "O at 2.07, 2.08, 2.13, 2.16 and 2.26 Å; nearest metal In at 3.21 Å", "moved_from_there_Å": 0.43, "s_electrons_gained_in_r²SCAN": 0.11, "in_the_perfect_film_in_r²SCAN": {"C_Q_MHz": -191, "η": 0.44}, "C_Q_MHz": {"r²SCAN": 152, "LAK": 161, "HSE06": 163}, "η": {"r²SCAN": 0.2, "LAK": 0.41, "HSE06": 0.27}}, {"nucleus": "¹¹⁵In of atom 3", "is": "a metal with a share of the trapped electrons", "neighbours": "O at 2.16, 2.18, 2.18, 2.27 and 2.30 Å; nearest metal In at 3.08 Å", "from_the_defect_Å": 2.84, "in_the_perfect_film": "O at 2.03, 2.06, 2.21, 2.27, 2.33 and 2.46 Å; nearest metal In at 3.06 Å", "moved_from_there_Å": 0.46, "s_electrons_gained_in_r²SCAN": 0.05, "in_the_perfect_film_in_r²SCAN": {"C_Q_MHz": -344, "η": 0.19}, "C_Q_MHz": {"r²SCAN": 122, "LAK": 129, "HSE06": 134}, "η": {"r²SCAN": 0.65, "LAK": 0.78, "HSE06": 0.68}}], "other_atoms_within_4_Å": {"columns": "the atom (and its neighbours), its distance from the defect in Å, C_Q in MHz in the perfect film in r²SCAN, the same here in r²SCAN, LAK and HSE06, and η here in r²SCAN", "rows": ["O 126 (In3) 1.34 1.97 1.31 -1.22 1.41 0.96", "In 14 (5 O) 2.68 287 159 158 167 0.83", "In 53 (6 O) 2.81 123 137 135 146 0.15", "In 31 (6 O, was 5 O) 2.84 -157 195 194 204 0.77", "In 51 (6 O) 2.88 290 290 288 304 0.70", "In 28 (6 O) 3.04 -165 -131 -129 -137 0.39", "O 154 (In4) 3.04 1.65 1.42 1.35 1.48 0.63", "O 156 (In4) 3.06 -1.86 -1.11 -1.05 -1.23 0.79", "O 115 (In3Zn) 3.26 3.11 3.03 2.82 3.22 0.55", "O 84 (In4) 3.27 -1.76 2.06 1.90 2.23 0.68", "O 87 (In4) 3.30 2.71 2.96 2.72 3.15 0.81", "O 122 (In3) 3.32 5.38 4.97 4.56 5.26 0.24", "O 78 (In3Zn) 3.51 2.45 2.08 1.98 2.09 0.82", "O 94 (In3Zn, was In4) 3.56 2.17 -1.44 -1.39 -1.49 0.71", "In 41 (6 O) 3.56 220 267 265 283 0.73", "O 165 (In4) 3.70 1.46 1.65 1.47 1.84 0.02", "O 95 (In3Zn) 3.75 3.16 3.34 3.07 3.56 0.97", "O 121 (In4) 3.81 2.31 -1.98 -1.80 -2.03 0.78", "O 108 (In4) 3.89 -1.40 1.78 1.71 -1.90 0.99", "In 36 (6 O) 3.99 -144 -174 -172 -182 0.75"]}, "run_times": ["r²SCAN ground state, with core levels and field gradients, in VASP, 2 runs (174 to 175 atoms): 618 to 627 s each on 16 vCPUs (AMD EPYC, Intel Xeon).", "LAK ground state, with core levels and field gradients, in VASP (175 atoms): 830 s on 16 vCPUs (AMD EPYC).", "HSE06 ground state, with core levels and field gradients, in VASP (175 atoms): 3,219 s on 16 vCPUs (AMD EPYC)."]}